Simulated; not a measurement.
{"formula": "Na4UO2(CO3)3", "space_group": "P-3c1", "property": "band gap", "method": {"name": "HSE06, without phonons or spin–orbit coupling, but for the values that name the coupling", "program": "dft", "known_error": ""}, "notes": ["The change that spin–orbit coupling makes to the gap is from HSE06 made self-consistent with it.", "HSE06's band edges weren't searched for again with the coupling, so its gap with that may really be narrower."], "caution": "The crystal's structure or ground state is in some doubt; see the notes after the results.", "values": {"band_gap_eV": 4.27, "gap_type": "direct", "valence_top_at": "K", "conduction_bottom_at": "K", "least_direct_gap_eV": 4.27, "band_gap_with_spin_orbit_eV": 4.03, "least_direct_gap_with_spin_orbit_eV": 4.03}, "structure": {"cell": {"a": 9.31, "c": 12.814}, "sites": [["Na", "2a", 0, 0, 0.25], ["Na", "2b", 0, 0, 0], ["Na", "12g", 0.1277, 0.4359, 0.1248], ["U", "4d", "1/3", "2/3", 0.3702], ["C", "12g", 0.0749, 0.3275, 0.8717], ["O", "4d", "1/3", "2/3", 0.0131], ["O", "4d", "1/3", "2/3", 0.2272], ["O", "12g", 0.036, 0.2142, 0.6224], ["O", "12g", 0.0453, 0.4493, 0.8821], ["O", "12g", 0.1443, 0.3749, 0.3558]], "relaxed_in": "r²SCAN", "starting_structure": "a measured one from the Crystallography Open Database"}, "ground_state": {"method": "r²SCAN", "program": "dft", "energy_above_hull_meV_per_atom": 0, "band_gap_eV": 2.61, "band_gap_with_spin_orbit_eV": 2.38, "magnetic_order": "none"}, "notes_on_the_results": {"notes": ["A uranyl group also absorbs light from about 2.5 eV (Skrodzki et al., 2018, Sci. Rep. 8, 11629), by an excitation within the group, which a band gap leaves out.", "The remaining notes are on the crystal's structure and ground state.", "The ground state's band edges weren't searched for again with spin–orbit coupling, so its gap with that may be too wide."]}, "run_times": {"this_property": ["HSE06 single point with band energies (76 atoms, 9 k-points, bands at 4 k-points): 7.0 min on 32 vCPUs (Intel Xeon).", "HSE06 single point (76 atoms, 9 k-points): 2.5 min on 32 vCPUs (Intel Xeon).", "HSE06+SOC single point (76 atoms, 9 k-points): 4.9 h on 32 vCPUs (Intel Xeon).", "Together these used 163 vCPU-hours."]}}